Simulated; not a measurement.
{"formula": "WTe2", "space_group": "Pmn2_1", "property": "relaxed structure and ground state", "method": {"name": "optB88-vdW", "program": "VASP 6.6.1", "in_general": "The crystal is relaxed with density functional theory in VASP, a plane-wave PAW code, using optB88-vdW, a nonlocal van der Waals functional, with spin. DFT starts from a learned potential's guess (PET-MAD or PET-OMat) where that lies near the starting structure, and from the starting structure too where the guess goes far. A few collinear magnetic orders are tried wherever a moment survives, and the relaxation keeps the starting symmetry unless such an order lowers it. All this is at 0 K, for perfectly ordered crystals, without zero-point energy, spin–orbit coupling or a Hubbard U. VASP gives the energies, forces and stresses, and our own optimiser moves the atoms and the cell, with the stress corrected for the finite cutoff."}, "structure": {"cell": {"a": 3.539, "b": 6.318, "c": 14.393}, "sites": [["W", "2a", 0, 0.0595, 0], ["W", "2a", 0, 0.5869, 0.4844], ["Te", "2a", 0, 0.1891, 0.3902], ["Te", "2a", 0, 0.3162, 0.8459], ["Te", "2a", 0, 0.6616, 0.0942], ["Te", "2a", 0, 0.8428, 0.6385]], "relaxed_in": "optB88-vdW", "starting_structure": "a calculated one from the Materials Project", "before_relaxation": {"space_group": "Pmn2_1", "cell": {"a": 3.519, "b": 6.302, "c": 15.006}, "sites": [["W", "2a", 0, 0.044, 0], ["W", "2a", 0, 0.6004, 0.4856], ["Te", "2a", 0, 0.2042, 0.3955], ["Te", "2a", 0, 0.3027, 0.8545], ["Te", "2a", 0, 0.648, 0.0901], ["Te", "2a", 0, 0.8577, 0.6312]]}}, "values": {"volume_Å3_per_atom": 26.82, "density_g_per_cm3": 9.06, "formation_energy_eV_per_atom": -0.07, "band_gap_eV": 0.0, "magnetic_order": "none"}, "notes_on_the_results": {"notes": ["Relaxed WTe₂: space group Pmn2_1, 12 atoms in the primitive cell, 26.82 Å³ per atom, 9.06 g/cm³", "Neighbours: W1 has 6 Te at 2.74 to 2.86 Å and 4 W (2 at 2.86 and 2 at 3.54 Å) [WTe₆ octahedron, angles 77 to 117°]. W2 has 6 Te (3 at 2.74, 2 at 2.84 and 1 at 2.86 Å) and 4 W (2 at 2.86 and 2 at 3.54 Å) [WTe₆ octahedron, angles 77 to 117°]. Te1 has 3 W (2 at 2.85 and 1 at 2.86 Å). Te2 has 3 W (2 at 2.74 and 1 at 2.75 Å). Te3 has 3 W (2 at 2.84 and 1 at 2.86 Å). Te4 has 3 W at 2.74 Å.", "The strongest bonds, judged by their lengths, form layers, and the shortest contact between those is Te–Te at 4.03 Å.", "Formation energy: −0.070 eV per atom, from bcc W (space group Im-3m) and trigonal Te (space group P3_121).", "Magnetism: no moments. No lower state came from starting with parallel spins.", "Band gap (optB88-vdW): none, as the valence and conduction bands overlap, by at least 0.13 eV. The density of states at the Fermi level, averaged over about 0.1 eV, is 0.17 per eV per atom."]}, "run_times": {"this_calculation": ["VASP, optB88-vdW single point, 3 runs (12 atoms, light settings): from 63 s (16 k-points, spin-polarised) to 91 s (80 k-points) on 16 vCPUs (AMD EPYC), summing to 4.1 min.", "The learned potential PET-OMat, finite-difference Hessian to precondition DFT's relaxation, 3 runs (12 atoms): 9 to 14 s each on 4 vCPUs (AMD EPYC), summing to 34 s.", "VASP, optB88-vdW relaxation, 3 runs (12 atoms): from 4.3 min (80 k-points, 4 steps) to 34 min (56 k-points, 9 steps) on 16 vCPUs, summing to 44 min.", "VASP, optB88-vdW single point with band energies (12 atoms, 144 k-points, bands at 352 k-points): 9.6 min on 16 vCPUs (AMD EPYC).", "Together these used 15 vCPU-hours."]}}